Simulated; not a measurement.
{"formula": "CoAs2O4", "space_group": "P4_2/m", "property": "refractive index and optical absorption", "method": {"name": "r²SCAN+U by independent particles, moved to HSE06's gap, without excitons, local fields, phonons or spin–orbit coupling", "program": "dft", "known_error": "We have no test on magnets, and in our tests on 54 other crystals with direct gaps over 1.2 eV, it missed the refractive index measured below the gap by 3% on average."}, "notes": ["In a magnet one shift for all transitions is crude, and those within an ion's own shell, which colour many such crystals, are missing.", "The onsets share the error of HSE06's gap. In our tests on 44 magnetic insulators of 3d metals, HSE06 missed the measured gap, mostly an edge of absorption, by 0.7 eV on average, and was usually too wide.", "The remaining notes are on the crystal's structure and ground state.", "In our tests on oxides, the gap in r²SCAN with a U missed measured ones by 0.5 eV on average, and was about as often too wide as too narrow.", "r²SCAN+U can choose the wrong magnetic order, or give one to a crystal that really has none.", "With a U, an order of the d orbitals can distort a crystal far more than it really does."], "values": {"refractive_index_at_long_wavelengths": 1.99, "electronic_permittivity": 3.95, "refractive_index_at_589_nm": 2.04, "refractive_index_at_589_nm_by_polarisation": {"across c": 2.01, "along c": 2.11}, "birefringence_at_long_wavelengths": 0.096, "birefringence_at_589_nm": 0.106, "abbe_number": 24, "onset_of_direct_absorption_at_1_per_μm_eV": 4.09, "onset_above_band_gap_eV": 0.29, "onset_of_direct_absorption_at_10_per_μm_eV": 4.65, "direct_absorption_at_589_nm_per_μm": 0, "efficiency_of_an_ideal_solar_cell_0.5_μm_thick_by_direct_absorption_percent": 0.0}, "structure": {"cell": {"a": 8.382, "c": 5.649}, "sites": [["Co", "4i", 0, 0.5, 0.2468], ["As", "4j", 0.1705, 0.1851, 0], ["As", "4j", 0.3266, 0.6897, 0], ["O", "4j", 0.1387, 0.39, 0], ["O", "4j", 0.3615, 0.8932, 0], ["O", "8k", 0.1815, 0.6859, 0.2492]], "relaxed_in": "r²SCAN+U (U = 2.3 eV on Co)", "starting_structure": "a calculated one from the Materials Project"}, "ground_state": {"method": "r²SCAN+U", "program": "dft", "energy_above_hull_meV_per_atom": 0, "magnetic_order": "antiferromagnetic"}, "notes_on_the_results": {"notes": ["Every transition is moved up by 0.79 eV, which makes the least direct gap 3.79 eV, as in HSE06. That is also its band gap.", "The transition across r²SCAN+U's least direct gap, at Γ, is forbidden or nearly so: its Kane energy 2|p|²/m is under 0.01 eV. The first transition at that point whose mean Kane energy is 1 eV or more lies 1.30 eV higher.", "The polarisations' onsets lie close together: their spread, from where one reaches 1 per μm to where all do, is 0.06 eV.", "Up to 11 eV, the mean ε₂, smoothed by 0.1 eV, has peaks of 4.4 at 6.3 eV and 3.9 at 8.2 eV.", "The remaining notes are on the crystal's structure and ground state.", "The crystal's structure is within 0.1 Å of space group P4_2/mbc.", "The crystal's relaxation began in space group P4_2/mbc with 28 atoms in the primitive cell, and didn't keep that symmetry."]}, "run_times": {"this_property": ["HSE06 single point with band energies (28 atoms, 16 k-points, bands at 1 k-point, spin-polarised): 81 s on 16 vCPUs (AMD EPYC).", "r²SCAN+U single point with independent-particle optics (28 atoms, 128 k-points, 247 bands, k·p interpolation between the k-points, spin-polarised): 3.0 min on 16 vCPUs (AMD EPYC).", "r²SCAN+U single point with independent-particle optics (28 atoms, 128 k-points, 1 k-point for the optics, 65 empty bands, spin-polarised): 1.9 min on 16 vCPUs (AMD EPYC).", "Together these used 1.7 vCPU-hours."]}}